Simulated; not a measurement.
{"formula": "Ti4CoIn3", "space_group": "P4/mmm", "property": "orbital make-up of the electronic states", "method": {"name": "r²SCAN, with Löwdin's projections of the states", "program": "our DFT code", "known_error": "In our tests on 61 crystals, our DFT code and VASP agreed within 0.05 eV on a centre and 1 point on a share nine times in ten, but another choice of orbitals often changes a share by 10 to 60% of itself, and typically moves a centre by 0.1 eV, or by 0.3 for an early metal's d and 0.7 for a metal's p."}, "notes": ["Our DFT code projects the states on free atoms' orbitals, made orthogonal by Löwdin's method, and our own script averages over energy, so counts and shares are approximate.", "A shell's centre is the mean energy of the middle 80% of its filled states, over all its element's atoms, and its marks are the means around their 10% and 90% points. Its count includes its share of the bonds, so a formally empty shell has one too.", "Energies are from the Fermi level, and states are counted down to −12 eV, or −17 for Ti 3d, In 5s and In 5p. A shell may have gaps between its marks, so its centre is a mean and needn't be a level. Weight in a distant band can pull a mark far out, and the centre too.", "Densities of states are of both spins, and are converged to about 5%, except beside narrow peaks and in dips. Those at the Fermi level are averaged over about 0.1 eV, so beside a steep edge they take in its tail.", "The rest of the states lies in shells that aren't named, such as most elements' outer s, or in no orbital, as between the atoms. Most metals' empty p shells aren't projected on, so their neighbours' counts and shares take in part of that weight.", "These states are calculated without spin–orbit coupling, which would split In 5p.", "The remaining notes are on the crystal's structure and ground state.", "r²SCAN puts the magnetic metals Cr, Fe and Co too low in energy beside many of their compounds, so one that has been made can seem unstable, most of all where that element is among its competing phases.", "r²SCAN can give a metal moments that are too large, or that the real one lacks, and can choose the wrong order."], "caution": "The crystal's structure or ground state is in some doubt; see the notes after the results.", "values": {"filled_shells": {"Ti 3d": {"electrons_per_atom": 2.9, "centre_eV": -1.47, "lower_mark_eV": -3.9, "upper_mark_eV": -0.2}, "Co 3d": {"electrons_per_atom": 7.7, "centre_eV": -2.64, "lower_mark_eV": -3.9, "upper_mark_eV": -1.4}, "In 5s": {"electrons_per_atom": 1.1, "centre_eV": -6.31, "lower_mark_eV": -9.0, "upper_mark_eV": -2.8}, "In 5p": {"electrons_per_atom": 2.5, "centre_eV": -3.15, "lower_mark_eV": -7.2, "upper_mark_eV": -1.0}}, "states_at_the_fermi_level_per_eV_per_atom": 0.75, "mean_states_per_eV_per_atom_in_ranges_from_the_fermi_level": {"−1.5 to 0 eV": 0.76, "−0.3 to 0 eV": 0.79, "0 to 0.3 eV": 0.74, "0 to 1.5 eV": 0.99}, "shares_at_the_fermi_level_percent": {"Ti 3d": 81, "In 5p": 7, "Co 3d": 6, "In 5s": 1, "the rest": 6}, "states_at_the_fermi_level_per_eV_per_atom_of_its_element": {"Ti 3d": 1.2, "Co 3d": 0.35, "In 5s": 0.011, "In 5p": 0.13}}, "structure": {"cell": {"a": 2.976, "c": 15.913}, "sites": [["Ti", "2g", 0, 0, 0.0949], ["Ti", "2g", 0, 0, 0.366], ["Co", "1c", 0.5, 0.5, 0], ["In", "1d", 0.5, 0.5, 0.5], ["In", "2h", 0.5, 0.5, 0.2327]], "relaxed_in": "r²SCAN", "starting_structure": "a calculated one from the Alexandria database"}, "ground_state": {"method": "r²SCAN", "program": "our DFT code", "energy_above_hull_meV_per_atom": 47, "magnetic_order": "ferrimagnetic"}, "notes_on_the_results": {"notes": ["Within 1.5 eV of the Fermi level the density of states, per eV and atom and averaged over about 0.1 eV, is highest (1.74) at the upper end of that range. Within 1.5 eV of the Fermi level it is lowest (0.53) at −1.15 eV.", "The remaining notes are on the crystal's structure and ground state.", "Against the structure on which the magnetic orders were first compared, the lowest one's relaxation strains the crystal by up to 2.1%."]}, "run_times": {"this_property": ["Our DFT code, r²SCAN single point with density of states, 2 runs (16 atoms, 2,662-point k-mesh for the density of states, spin-polarised): 4.3 min (432 k-points) and 7.2 min (1,458 k-points) on 16 vCPUs (AMD EPYC)."]}}